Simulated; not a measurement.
{"formula": "C12H24CaCl2N6O7", "space_group": "C2", "property": "phonon spectrum", "method": {"name": "harmonic phonons by finite displacements in r²SCAN+rVV10", "program": "The DFT code for the forces and phonopy 4.13 for the interpolation, with our own scripts for the force constants and sums", "known_error": "In our tests of r²SCAN on insulators without moments, the highest optical frequency at Γ, without any longitudinal shift, was typically 1.3% from the measured one (91 crystals) and the entropy at 298 K 1.2% (62), with nine in ten within about 6 and 4%, but one soft polar mode was 30% too low."}, "notes": ["The force constants are from frozen waves at 6 distinct wavevectors, on a superlattice that is at least 10 Å across.", "The LO–TO splitting is from Born charges and ε∞ found by perturbation theory with r²SCAN.", "The optical frequencies at Γ are without the shift of the longitudinal modes.", "The sums over the modes are given whether or not the crystal survives to each temperature, and leave out anharmonicity and thermal expansion.", "An instability between the calculated wavevectors could be missed, as could a weak one to a uniform strain.", "The Debye temperature is that of a Debye spectrum with the same mean frequency, and can lie far from the usual one, which rests on the sound waves.", "Wavevectors q are in the reciprocal axes of the conventional cell.", "The remaining notes are on the crystal's structure and ground state.", "The gap in r²SCAN+rVV10 is typically 20 to 30% too narrow, by our tests."], "caution": "Some of these results are doubtful; see the notes after them.", "values": {"has_imaginary_modes": null, "highest_frequency_cm-1": 3691, "optical_frequencies_at_gamma_cm-1": [22, 55, 55, 62, 69, 69, 72, 76, 78, 84, 88, 93, 102, 108, 114, 126, 130, 132, 135, 143, 144, 146, 151, 170, 173, 180, 180, 198, 203, 205, 225, 226, 240, 283, 288, 291, 303, 304, 343, 345, 347, 374, 382, 390, 421, 425, 453, 462, 486, 487, 502, 513, 548, 551, 619, 623, 625, 632, 647, 651, 666, 669, 681, 682, 723, 725, 745, 752, 802, 804, 820, 821, 836, 844, 866, 868, 927, 929, 949, 950, 953, 956, 1011, 1012, 1089, 1092, 1096, 1097, 1107, 1108, 1133, 1136, 1161, 1163, 1220, 1223, 1254, 1256, 1280, 1280, 1304, 1313, 1336, 1337, 1358, 1362, 1373, 1374, 1429, 1433, 1441, 1451, 1463, 1464, 1514, 1515, 1548, 1554, 1587, 1589, 1608, 1613, 1626, 1634, 1638, 1643, 1662, 1670, 1686, 2659, 2662, 3037, 3038, 3068, 3068, 3102, 3104, 3236, 3237, 3249, 3253, 3268, 3268, 3410, 3412, 3442, 3444, 3486, 3488, 3545, 3546, 3607, 3688], "highest_longitudinal_frequency_at_gamma_cm-1": 3691, "frequencies_at_zone_boundary_cm-1": {"q = (1/2, 1/2, 1/2)": [16, 33, 45, 49, 60, 69, 77, 79, 84, 86, 89, 93, 94, 98, 102, 104, 108, 109, 115, 122, 127, 132, 137, 138, 144, 164, 172, 176, 185, 191, 199, 203, 218, 221, 230, 240, 258, 284, 294, 295, 298, 338, 340, 342, 368, 375, 387, 430, 431, 445, 453, 498, 500, 514, 514, 545, 548, 624, 626, 636, 637, 653, 655, 666, 667, 687, 689, 721, 722, 755, 755, 792, 792, 819, 822, 847, 848, 870, 870, 917, 921, 950, 952, 953, 958, 1009, 1011, 1091, 1093, 1096, 1096, 1105, 1106, 1137, 1141, 1164, 1165, 1222, 1224, 1256, 1257, 1280, 1280, 1309, 1310, 1336, 1336, 1360, 1362, 1374, 1374, 1430, 1430, 1443, 1443, 1465, 1465, 1514, 1514, 1552, 1560, 1589, 1589, 1613, 1624, 1629, 1634, 1639, 1654, 1661, 1670, 1687, 2671, 2676, 3038, 3038, 3068, 3068, 3103, 3103, 3236, 3237, 3248, 3250, 3268, 3268, 3409, 3410, 3444, 3448, 3484, 3485, 3563, 3564, 3614, 3688], "q = (0, 0, 1/2)": [19, 28, 39, 42, 45, 55, 57, 65, 67, 73, 78, 84, 84, 92, 95, 102, 105, 114, 121, 127, 130, 131, 142, 144, 152, 159, 162, 170, 181, 189, 202, 204, 209, 223, 227, 237, 284, 288, 289, 302, 307, 343, 346, 350, 381, 385, 390, 424, 425, 456, 462, 486, 488, 502, 516, 548, 552, 621, 622, 631, 632, 649, 652, 666, 669, 681, 682, 723, 727, 748, 752, 803, 803, 820, 821, 837, 844, 867, 867, 927, 928, 950, 952, 953, 954, 1011, 1012, 1089, 1091, 1096, 1098, 1105, 1110, 1134, 1136, 1162, 1162, 1221, 1221, 1253, 1256, 1280, 1280, 1305, 1312, 1336, 1337, 1358, 1361, 1374, 1374, 1430, 1434, 1441, 1451, 1463, 1464, 1514, 1515, 1555, 1555, 1587, 1589, 1610, 1620, 1620, 1637, 1642, 1644, 1658, 1669, 1687, 2659, 2663, 3037, 3038, 3068, 3068, 3102, 3104, 3236, 3237, 3249, 3262, 3268, 3268, 3410, 3412, 3443, 3447, 3486, 3490, 3546, 3548, 3607, 3688], "q = (1/2, 1/2, 0)": [22, 36, 43, 61, 67, 71, 76, 78, 84, 86, 88, 93, 97, 99, 100, 105, 109, 110, 115, 119, 123, 125, 129, 144, 147, 161, 168, 178, 186, 191, 196, 211, 218, 222, 233, 238, 253, 283, 294, 296, 299, 338, 340, 342, 372, 372, 386, 430, 431, 445, 454, 496, 500, 515, 516, 545, 548, 624, 627, 636, 638, 653, 654, 666, 667, 685, 690, 722, 723, 754, 755, 792, 792, 819, 822, 847, 847, 870, 870, 919, 920, 950, 952, 953, 958, 1009, 1011, 1091, 1093, 1096, 1096, 1105, 1106, 1137, 1142, 1164, 1165, 1222, 1224, 1256, 1257, 1280, 1280, 1309, 1310, 1336, 1336, 1361, 1362, 1374, 1374, 1429, 1431, 1443, 1443, 1465, 1465, 1514, 1514, 1551, 1561, 1589, 1589, 1614, 1621, 1628, 1638, 1643, 1645, 1665, 1669, 1689, 2671, 2677, 3038, 3038, 3068, 3068, 3103, 3103, 3236, 3237, 3248, 3249, 3268, 3268, 3410, 3410, 3445, 3447, 3484, 3485, 3564, 3564, 3614, 3688], "q = (1, 0, 0)": [25, 30, 40, 42, 49, 57, 58, 64, 65, 70, 74, 77, 83, 88, 90, 107, 110, 118, 125, 129, 134, 134, 135, 143, 147, 152, 162, 180, 180, 182, 199, 203, 212, 225, 226, 242, 284, 290, 294, 302, 307, 344, 345, 356, 378, 380, 397, 420, 425, 455, 463, 487, 488, 502, 513, 548, 551, 620, 626, 627, 631, 648, 662, 667, 669, 680, 683, 723, 726, 747, 751, 802, 804, 819, 822, 836, 844, 866, 867, 927, 929, 950, 953, 953, 954, 1012, 1012, 1089, 1091, 1095, 1099, 1107, 1108, 1134, 1138, 1161, 1163, 1221, 1222, 1253, 1256, 1280, 1281, 1304, 1312, 1336, 1336, 1359, 1360, 1374, 1374, 1429, 1436, 1440, 1451, 1464, 1464, 1514, 1516, 1548, 1554, 1587, 1589, 1608, 1613, 1627, 1634, 1638, 1642, 1662, 1671, 1688, 2664, 2672, 3037, 3038, 3068, 3068, 3101, 3104, 3236, 3237, 3249, 3253, 3268, 3268, 3410, 3416, 3443, 3444, 3486, 3493, 3544, 3547, 3607, 3690], "q = (1, 0, 1/2)": [28, 34, 41, 43, 53, 54, 55, 65, 74, 75, 78, 80, 82, 85, 89, 107, 112, 115, 120, 124, 131, 132, 135, 146, 149, 150, 162, 170, 184, 190, 198, 208, 212, 224, 227, 234, 283, 290, 293, 302, 306, 344, 346, 355, 373, 386, 386, 422, 425, 457, 463, 487, 488, 503, 514, 549, 552, 620, 622, 627, 631, 650, 654, 666, 668, 681, 683, 723, 727, 745, 753, 802, 804, 819, 822, 837, 844, 866, 867, 926, 928, 950, 952, 953, 956, 1011, 1013, 1089, 1092, 1096, 1098, 1105, 1109, 1133, 1139, 1161, 1162, 1220, 1222, 1254, 1256, 1280, 1280, 1305, 1312, 1336, 1337, 1360, 1360, 1374, 1376, 1429, 1437, 1440, 1451, 1463, 1464, 1515, 1515, 1553, 1554, 1587, 1589, 1609, 1616, 1620, 1635, 1643, 1644, 1658, 1672, 1687, 2665, 2666, 3037, 3038, 3068, 3068, 3102, 3104, 3236, 3237, 3251, 3256, 3268, 3268, 3410, 3414, 3442, 3445, 3485, 3497, 3545, 3549, 3607, 3690]}, "dispersion_cm-1": {"(ζ, 0, 0)": {"ζ = 0": [0, 0, 0, 24, 55, 55, 62, 69, 70, 72, 76, 78, 87, 88, 93, 104, 107, "…", 3493, 3545, 3546, 3607, 3690], "ζ = 1/2*": [15, 19, 30, 35, 53, 53, 57, 65, 70, 71, 78, 78, 85, 86, 91, "…", 3493, 3544, 3547, 3607, 3690], "ζ = 1": [25, 30, 40, 42, 49, 57, 58, 64, 65, 70, 74, 77, 83, 88, 89, "…", 3493, 3544, 3547, 3607, 3690]}, "(0, ζ, 0)": {"ζ = 0": [0, 0, 0, 22, 55, 56, 62, 69, 70, 72, 77, 81, 84, 90, 93, 102, 108, "…", 3488, 3545, 3556, 3609, 3688], "ζ = 1/2*": [18, 38, 43, 62, 64, 71, 79, 81, 83, 84, 90, 93, 93, 100, 102, "…", 3485, 3564, 3564, 3614, 3688], "ζ = 1": [25, 30, 40, 42, 49, 57, 58, 64, 65, 70, 74, 77, 83, 88, 89, "…", 3493, 3544, 3547, 3607, 3690]}, "(0, 0, ζ)": {"ζ = 0": [0, 0, 0, 25, 55, 55, 62, 69, 69, 72, 76, 78, 84, 88, 93, 105, 107, 114, "…", 3489, 3546, 3548, 3607, 3688], "ζ = 1/4*": [15, 18, 29, 33, 50, 54, 62, 64, 69, 71, 78, 82, 84, 90, 92, "…", 3490, 3546, 3548, 3607, 3688], "ζ = 1/2": [19, 28, 39, 42, 45, 55, 57, 65, 67, 73, 78, 83, 83, 92, 95, 102, "…", 3490, 3546, 3548, 3607, 3688]}}, "density_of_states": {"bin_width_cm-1": 200, "percent_of_modes": [20, 10, 6, 10, 8, 8, 9, 8, 6, 0, 0, 0, 0, 1, 0, 4, 4, 5, 1]}, "mean_frequency_cm-1": 1137, "mean_frequency_by_element_cm-1": {"Ca": 216, "C": 894, "O": 422, "N": 736, "H": 1690, "Cl": 122}, "debye_temperature_of_the_mean_frequency_K": 2181, "widest_gap_cm-1": 970, "branch_groups": [{"branches": 36, "range_cm-1": [0, 242], "kinetic_energy_percent": {"O": 34, "C": 20, "Cl": 16, "N": 16}}, {"branches": 5, "range_cm-1": [253, 308], "kinetic_energy_percent": {"O": 33, "C": 21, "N": 19, "Ca": 13, "H": 13}}, {"branches": 3, "range_cm-1": [338, 357], "kinetic_energy_percent": {"O": 24, "H": 24, "C": 21, "Ca": 16, "N": 14}}, {"branches": 3, "range_cm-1": [368, 399], "kinetic_energy_percent": {"H": 47, "O": 24, "C": 13, "N": 10}}, {"branches": 2, "range_cm-1": [420, 431], "kinetic_energy_percent": {"C": 42, "H": 23, "O": 18, "N": 17}}, {"branches": 2, "range_cm-1": [445, 463], "kinetic_energy_percent": {"H": 86}}, {"branches": 4, "range_cm-1": [486, 517], "kinetic_energy_percent": {"H": 92}}, {"branches": 2, "range_cm-1": [545, 552], "kinetic_energy_percent": {"O": 31, "N": 27, "C": 24, "H": 18}}, {"branches": 4, "range_cm-1": [619, 638], "kinetic_energy_percent": {"H": 63, "N": 18, "C": 17}}, {"branches": 4, "range_cm-1": [647, 669], "kinetic_energy_percent": {"H": 52, "C": 30, "N": 13}}, {"branches": 2, "range_cm-1": [680, 690], "kinetic_energy_percent": {"C": 46, "O": 34, "H": 15}}, {"branches": 2, "range_cm-1": [721, 727], "kinetic_energy_percent": {"C": 65, "H": 20}}, {"branches": 2, "range_cm-1": [745, 756], "kinetic_energy_percent": {"H": 82, "C": 12}}, {"branches": 2, "range_cm-1": [792, 804], "kinetic_energy_percent": {"H": 74, "C": 25}}, {"branches": 2, "range_cm-1": [818, 822], "kinetic_energy_percent": {"C": 65, "O": 20, "H": 10}}, {"branches": 2, "range_cm-1": [836, 848], "kinetic_energy_percent": {"H": 74, "C": 22}}, {"branches": 2, "range_cm-1": [866, 870], "kinetic_energy_percent": {"C": 43, "H": 35, "N": 17}}, {"branches": 2, "range_cm-1": [917, 929], "kinetic_energy_percent": {"C": 42, "H": 32, "O": 24}}, {"branches": 4, "range_cm-1": [949, 958], "kinetic_energy_percent": {"C": 37, "H": 32, "N": 29}}, {"branches": 2, "range_cm-1": [1009, 1013], "kinetic_energy_percent": {"N": 46, "C": 29, "H": 25}}, {"branches": 6, "range_cm-1": [1089, 1110], "kinetic_energy_percent": {"H": 52, "C": 36}}, {"branches": 2, "range_cm-1": [1133, 1142], "kinetic_energy_percent": {"H": 64, "C": 25}}, {"branches": 2, "range_cm-1": [1161, 1165], "kinetic_energy_percent": {"H": 57, "N": 23, "C": 20}}, {"branches": 2, "range_cm-1": [1220, 1224], "kinetic_energy_percent": {"H": 62, "C": 31}}, {"branches": 2, "range_cm-1": [1253, 1258], "kinetic_energy_percent": {"H": 58, "C": 29, "N": 12}}, {"branches": 2, "range_cm-1": [1280, 1281], "kinetic_energy_percent": {"H": 58, "C": 31, "N": 11}}, {"branches": 2, "range_cm-1": [1304, 1313], "kinetic_energy_percent": {"H": 46, "C": 35, "N": 18}}, {"branches": 2, "range_cm-1": [1336, 1337], "kinetic_energy_percent": {"C": 55, "H": 24, "N": 21}}, {"branches": 2, "range_cm-1": [1358, 1362], "kinetic_energy_percent": {"H": 61, "C": 27}}, {"branches": 2, "range_cm-1": [1373, 1376], "kinetic_energy_percent": {"H": 59, "C": 33}}, {"branches": 4, "range_cm-1": [1429, 1452], "kinetic_energy_percent": {"H": 50, "C": 33, "O": 16}}, {"branches": 2, "range_cm-1": [1463, 1465], "kinetic_energy_percent": {"N": 36, "H": 32, "C": 31}}, {"branches": 2, "range_cm-1": [1514, 1516], "kinetic_energy_percent": {"C": 54, "H": 26, "N": 20}}, {"branches": 2, "range_cm-1": [1548, 1561], "kinetic_energy_percent": {"H": 83, "N": 14}}, {"branches": 2, "range_cm-1": [1587, 1590], "kinetic_energy_percent": {"C": 79, "H": 15}}, {"branches": 9, "range_cm-1": [1608, 1689], "kinetic_energy_percent": {"H": 74, "C": 16}}, {"branches": 2, "range_cm-1": [2659, 2687], "kinetic_energy_percent": {"H": 92}}, {"branches": 2, "range_cm-1": [3037, 3038], "kinetic_energy_percent": {"H": 94}}, {"branches": 2, "range_cm-1": [3068, 3068], "kinetic_energy_percent": {"H": 92}}, {"branches": 2, "range_cm-1": [3101, 3104], "kinetic_energy_percent": {"H": 91}}, {"branches": 2, "range_cm-1": [3236, 3237], "kinetic_energy_percent": {"H": 91}}, {"branches": 4, "range_cm-1": [3248, 3268], "kinetic_energy_percent": {"H": 92}}, {"branches": 2, "range_cm-1": [3409, 3417], "kinetic_energy_percent": {"H": 93}}, {"branches": 2, "range_cm-1": [3442, 3455], "kinetic_energy_percent": {"H": 95}}, {"branches": 2, "range_cm-1": [3484, 3498], "kinetic_energy_percent": {"H": 93}}, {"branches": 2, "range_cm-1": [3544, 3564], "kinetic_energy_percent": {"H": 94}}, {"branches": 1, "range_cm-1": [3607, 3614], "kinetic_energy_percent": {"H": 96}}, {"branches": 1, "range_cm-1": [3688, 3691], "kinetic_energy_percent": {"H": 92}}], "zero_point_energy_meV_per_atom": 211.5, "vibrational_free_energy_meV_per_atom": {"50 K": 211, "100 K": 210, "200 K": 203, "298 K": 192, "600 K": 140, "1000 K": 34}, "vibrational_entropy_J_per_K_mol_atoms": {"50 K": 1.7, "100 K": 4.2, "200 K": 8.5, "298 K": 12.0, "600 K": 21.0, "1000 K": 29.9}, "isochoric_heat_capacity_J_per_K_mol_atoms": {"50 K": 2.6, "100 K": 4.8, "200 K": 7.7, "298 K": 10.1, "600 K": 15.6, "1000 K": 19.3}, "isochoric_specific_heat_at_298_K_J_per_g_K": 1.11, "mean_on_site_force_constant_N_per_m": {"Ca": 145, "C": 830, "O": 475, "N": 813, "H": 246, "Cl": 41}, "rms_displacement_along_one_axis_at_298_K_Å": null, "rms_displacement_along_one_axis_at_0_K_Å": null, "rms_displacement_by_axis_at_298_K_Å": null}, "structure": {"cell": {"a": 20.561, "b": 5.013, "c": 10.651, "beta": 115.81}, "sites": [["Ca", "2a", 0, 0.0121, 0], ["C", "4c", 0.0766, 0.517, 0.9199], ["C", "4c", 0.1001, 0.3854, 0.8168], ["C", "4c", 0.1806, 0.3201, 0.8939], ["C", "4c", 0.2122, 0.1959, 0.8061], ["C", "4c", 0.2255, 0.9084, 0.6684], ["C", "4c", 0.2278, 0.7715, 0.21], ["O", "2b", 0, 0.9851, 0.5], ["O", "4c", 0.064, 0.763, 0.9063], ["O", "4c", 0.0743, 0.3689, 0.0126], ["O", "4c", 0.0872, 0.9511, 0.2351], ["N", "4c", 0.0858, 0.5665, 0.6979], ["N", "4c", 0.1836, 0.9678, 0.7298], ["N", "4c", 0.2205, 0.5866, 0.2977], ["H", "4c", 0.0324, 0.1024, 0.4816], ["H", "4c", 0.0339, 0.6364, 0.6564], ["H", "4c", 0.0692, 0.2021, 0.7764], ["H", "4c", 0.0779, 0.8033, 0.2846], ["H", "4c", 0.0941, 0.1069, 0.2951], ["H", "4c", 0.0928, 0.4735, 0.6183], ["H", "4c", 0.1208, 0.7352, 0.7238], ["H", "4c", 0.1793, 0.5769, 0.3261], ["H", "4c", 0.1856, 0.1873, 0.9791], ["H", "4c", 0.1898, 0.9322, 0.1671], ["H", "4c", 0.2101, 0.5024, 0.9412], ["H", "4c", 0.2182, 0.7405, 0.6002], ["Cl", "4c", 0.0919, 0.4408, 0.4113]], "relaxed_in": "r²SCAN+rVV10", "starting_structure": "a measured one from the Crystallography Open Database"}, "ground_state": {"method": "r²SCAN+rVV10", "program": "dft", "energy_above_hull_meV_per_atom": 126, "magnetic_order": "none"}, "notes_on_the_results": {"notes": ["No mode is imaginary at the wavevectors that were calculated. Between them the interpolation dips to 10i cm⁻¹ in a few modes, which is probably its own error.", "The mode of 16 cm⁻¹ at q = (1/2, 1/2, 1/2) is within the calculation's noise of zero, and so might be imaginary.", "The zone's boundary is listed only where a wave doubles the cell. The softest mode there has 40% of its kinetic energy on C, 28% on N and 13% on H. H moves furthest.", "The displacements are unsettled and may be far off, and the sums at 50 to 200 K are less sure than the rest, since they rest on the longest waves, which the interpolation makes too soft.", "The dispersion's lines are in the reciprocal axes of the conventional cell, and run from Γ up to the wave that doubles the primitive cell. A point with * is interpolated, which is least sure for the lowest branches, and can make a real mode imaginary. At ζ = 0 the longitudinal modes have their shift for that direction. Here the interpolation may well make the lowest modes too soft. Only the lowest and the highest modes are listed, and … stands for the rest."]}, "run_times": {"this_property": ["r²SCAN+rVV10 single point, 708 runs: from 13 s (52 atoms, 48 k-points) to 93 s (104 atoms, 24 k-points) on 16 vCPUs (Intel Xeon), summing to 7.5 h.", "r²SCAN DFPT permittivity and Born charges with their ground state (52 atoms, 24 k-points, further k-points of its own for the field's response): 36 s on 16 vCPUs (Intel Xeon).", "phonopy, phonon spectrum and thermal properties from given force constants (52 atoms): 47 s on 4 vCPUs (AMD EPYC).", "phonopy, phonon density of states from given force constants (52 atoms): 17 s on 4 vCPUs (AMD EPYC).", "phonopy, phonon dispersion from given force constants (52 atoms): 4 s on 4 vCPUs (AMD EPYC).", "Together these used 120 vCPU-hours."]}}